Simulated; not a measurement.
{"formula": "InAlSe2", "space_group": "C2/c", "property": "spin–orbit splittings at the band edges", "method": {"name": "r²SCAN with spin–orbit coupling", "program": "dft", "known_error": "In our tests on 11 semiconductors with no atom heavier than tellurium, r²SCAN's split-off energies were typically 5% under the measured ones (in Carrier and Wei, arXiv:cond-mat/0403409), while its gaps are usually too narrow, and its spin splittings have had only one test against measurement (Sakano et al., arXiv:1205.3005)."}, "notes": ["The bands, and so the gap, were made self-consistent with spin–orbit coupling, with no atom moved.", "The crystal has an inversion, which with time reversal keeps every level twofold, so no band's spins are split.", "Coordinates of k are in the reciprocal axes of the conventional cell."], "caution": "The crystal's structure or ground state is in some doubt; see the notes after the results.", "structure": {"cell": {"a": 10.271, "b": 8.304, "c": 6.141, "beta": 126.98}, "sites": [["In", "4e", 0, 0.0572, 0.25], ["Al", "4e", 0, 0.5076, 0.25], ["Se", "8f", 0.1588, 0.3426, 0.6525]], "relaxed_in": "r²SCAN+rVV10", "starting_structure": "a calculated one from the Alexandria database"}, "values": {"r²SCAN_gap_without_the_coupling_eV": 0.38, "r²SCAN_gap_with_the_coupling_eV": 0.37, "valence_top_at": "near k = (0.44, 0, −0.44)", "conduction_bottom_at": "near k = (0, 0.99, 0)", "valence_spin_splitting_meV": 0, "valence_spin_splitting_coefficient_α_eV_Å": 0, "conduction_spin_splitting_meV": 0, "conduction_spin_splitting_coefficient_α_eV_Å": 0}, "ground_state": {"method": "r²SCAN+rVV10", "program": "dft", "energy_above_hull_meV_per_atom": 43, "magnetic_order": "none"}, "notes_on_the_results": {"notes": ["Without the coupling, neither edge is a threefold level that lies clear of the other bands, so no split-off energy is given.", "The remaining notes are on the crystal's structure and ground state.", "The crystal lies 43 meV per atom above another structure of this formula, one from OQMD in space group I4/mcm.", "In r²SCAN+rVV10, a gap as narrow as this crystal's is often half the real one, or less."]}, "run_times": {"this_property": ["r²SCAN single point, 2 runs (8 atoms): 7 s (45 k-points) and 14 s (192 k-points) on 4 vCPUs (AMD EPYC).", "r²SCAN single point with band energies (8 atoms, 108 k-points, bands at 186 k-points): 8 s on 16 vCPUs (AMD EPYC).", "r²SCAN single point with band energies (8 atoms, 108 k-points, bands at 15 k-points): 9 s on 4 vCPUs (AMD EPYC).", "r²SCAN+SOC single point with band energies (8 atoms, 80 k-points, with a search for the band edges over many further k-points): 12 s on 16 vCPUs (AMD EPYC).", "Together these used 7.3 vCPU-minutes."]}}